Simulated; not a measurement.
{"formula": "Y3Cu2In", "space_group": "P4/mmm", "property": "relaxed structure and formation energy", "method": {"name": "r²SCAN", "program": "dft", "known_error": "On alloys and other crystals with few anions or none in our tests, it missed measured formation enthalpies by 0.05 eV per atom and volumes by 1.5% on average. Its competing phases and elements may have used any of our builds. Put on one zero, their energies agreed within 0.13 meV per atom in nine of ten, but about one magnetic run in fifty ended in another state."}, "notes": ["A learned potential took the relaxation's first steps, and DFT finished it. No distortion of lower symmetry was looked for, except any that an order of spins or orbitals brings, so the crystal may be unstable against one.", "The hull is built from a list of measured and predicted phases of these elements, in the same method. Most of those were relaxed by a learned potential and then loosely by DFT, which in a few left the potential's cell as it was.", "In our tests the cohesive energies of 22 transition metals missed by 0.4 eV per atom on average, and a compound carries its elements' errors in proportion.", "The states at the Fermi level are averaged over about 0.1 eV.", "A label such as Y1 counts that element's sites, in the structure's order.", "The formation energy is relative to hcp Y (ferromagnetic in r²SCAN, unlike the real metal; the moments lower that metal by about 40 meV per Y atom), fcc Cu and tetragonal In.", "Our list of phases has no other structure of this formula, so none was compared."], "structure": {"cell": {"a": 3.505, "c": 11.089}, "sites": [["Y", "1a", 0, 0, 0], ["Y", "2g", 0, 0, 0.308], ["Cu", "2h", 0.5, 0.5, 0.1561], ["In", "1d", 0.5, 0.5, 0.5]], "relaxed_in": "r²SCAN", "before_relaxation": {"source": "a calculated one from the Alexandria database", "space_group": "P4/mmm", "cell": {"a": 3.5, "c": 11.284}, "sites": [["Y", "1a", 0, 0, 0], ["Y", "2g", 0, 0, 0.3088], ["Cu", "2h", 0.5, 0.5, 0.1562], ["In", "1d", 0.5, 0.5, 0.5]]}}, "values": {"formation_energy_eV_per_atom": -0.35, "energy_above_hull_meV_per_atom": 43, "cohesive_energy_eV_per_atom": 4.11, "band_gap_eV": 0.0, "states_at_fermi_level_per_eV_per_atom": 0.63, "unenhanced_sommerfeld_coefficient_mJ_per_K2_per_mol_of_atoms": 1.5, "density_g_per_cm3": 6.2, "volume_Å3_per_atom": 22.7, "magnetic_order": "none", "dimensions_of_bonding": 3, "is_polar": false, "nearest_neighbours_Å": {"Y–Cu": 3.0, "Y–In": 3.27}, "neighbours": {"Y1": "8 Cu at 3.02 Å and 6 Y (2 at 3.42 and 4 at 3.50 Å)", "Y2": "4 Cu at 3.00 Å, 4 In at 3.27 Å and 5 Y (1 at 3.42 and 4 at 3.50 Å)", "Cu": "8 Y (4 at 3.00 and 4 at 3.02 Å) and 5 Cu (1 at 3.46 and 4 at 3.50 Å)", "In": "8 Y at 3.27 Å and 4 In at 3.50 Å"}, "shortest_distances_of_other_pairs_Å": {"Cu–In": 3.81}, "lowest_mixture_of_other_formulas": [{"formula": "YCu", "space_group": "Pnma", "share_of_atoms": 0.444, "formation_energy_eV_per_atom": -0.242, "structure_is_from": "the Materials Project"}, {"formula": "Y3In2", "space_group": "I4/mcm", "share_of_atoms": 0.278, "formation_energy_eV_per_atom": -0.592, "structure_is_by_analogy": true}, {"formula": "Y2Cu2In", "space_group": "P4/mbm", "share_of_atoms": 0.278, "formation_energy_eV_per_atom": -0.433, "structure_is_from": "the Materials Project"}], "energy_above_that_mixture_meV_per_atom": 43}, "notes_on_the_results": {"notes": ["The relaxed crystal is itself among the listed phases, one from Alexandria.", "No lower state came from starting with parallel or opposed spins."]}, "run_times": {"relaxation_and_ground_state": ["The learned potential PET-MAD, first guess at the structure, which DFT may not use (6 atoms): 10 s on 4 vCPUs (AMD EPYC).", "r²SCAN single point, 11 runs: from 8 s (6 atoms, 64 k-points, spin-polarised) to 27 s (12 atoms, 128 k-points, spin-polarised, light settings) on 4 vCPUs (AMD EPYC), summing to 2.8 min.", "r²SCAN relaxation (6 atoms, 288 k-points, 4 steps): 17 s on 4 vCPUs (AMD EPYC).", "r²SCAN relaxation (6 atoms, 588 k-points, 4 steps): 10 s on 16 vCPUs (AMD EPYC).", "r²SCAN single point with band energies (6 atoms, 324 k-points, bands at 175 k-points): 15 s on 4 vCPUs (AMD EPYC).", "Together these used 17 vCPU-minutes."]}}